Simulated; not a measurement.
{"formula": "Zn2Ti3O8", "space_group": "C2/m", "property": "electronic permittivity and Born charges", "method": {"name": "HSE06 perturbation theory, with the ions held, on the structure from r²SCAN", "program": "dft", "known_error": "In our tests of HSE06 on 19 crystals without moments, the electronic permittivity was typically 2% from the measured one, and at worst 35% too low."}, "notes": ["The indices and the reflectance, at normal incidence, hold well below the gap and above the vibrations, and the polarisability is by Clausius and Mossotti's relation. A single permittivity is a mean over directions, and the single index and the reflectance follow from the mean electronic permittivity. The principal indices are listed lowest first, and the birefringence is their spread.", "Tensors have x along a and y in the plane of a and b, and a Born tensor is that of the atom at its site's listed position, with a row for each direction of the field. An element's sites are numbered in the structure's order.", "The structure's stability wasn't tested in HSE06.", "The remaining notes are on the crystal's structure and ground state.", "The gap in r²SCAN is typically 20 to 30% too narrow, by our tests."], "values": {"electronic_permittivity": 4.6, "refractive_index": 2.15, "principal_refractive_indices": [1.917, 2.241, 2.261], "birefringence": 0.344, "reflectance_below_the_gap": 0.133, "electronic_polarisability_Å3_per_formula_unit": 18.8, "electronic_permittivity_tensor": [[3.94, 0, -0.56], [0, 5.02, 0], [-0.56, 0, 4.84]], "born_charges_e": [{"site": "Zn", "mean": 2.43, "tensor": [[2.76, 0, 0.16], [0, 2.22, 0], [0.07, 0, 2.32]]}, {"site": "Ti1", "mean": 5.49, "tensor": [[3.2, 0, -1.55], [0, 6.28, 0], [-0.03, 0, 6.99]]}, {"site": "Ti2", "mean": 4.97, "tensor": [[3.73, 0, -1.06], [0, 6.08, 0], [-1.71, 0, 5.1]]}, {"site": "O1", "mean": -2.59, "tensor": [[-2.55, 0, 0.32], [0, -2.67, 0], [0.26, 0, -2.57]]}, {"site": "O2", "mean": -2.39, "tensor": [[-1.21, 0, -0.32], [0, -3.47, 0], [-0.38, 0, -2.51]]}, {"site": "O3", "mean": -2.58, "tensor": [[-2.17, -0.23, 0.83], [-0.3, -2.65, -1.0], [0.89, -0.86, -2.92]]}]}, "structure": {"cell": {"a": 10.193, "b": 5.997, "c": 5.074, "beta": 111.5}, "sites": [["Zn", "4i", 0.3157, 0, 0.846], ["Ti", "2a", 0, 0, 0], ["Ti", "4h", 0, 0.2661, 0.5], ["O", "4i", 0.1112, 0, 0.7495], ["O", "4i", 0.3898, 0, 0.2744], ["O", "8j", 0.1062, 0.2319, 0.2573]], "relaxed_in": "r²SCAN", "starting_structure": "a calculated one from the Alexandria database"}, "ground_state": {"method": "r²SCAN", "program": "dft", "energy_above_hull_meV_per_atom": 47, "magnetic_order": "none"}, "notes_on_the_results": {"notes": ["The remaining notes are on the crystal's structure and ground state.", "The crystal lies 47 meV per atom above another structure of this formula, one from the Materials Project in space group P4_332."]}, "run_times": {"this_property": ["HSE06 single point (13 atoms, 32 k-points): 9 s on 16 vCPUs (AMD EPYC).", "HSE06 DFPT permittivity and Born charges with their ground state (13 atoms, 32 k-points, further k-points of its own for the field's response): 50 s on 16 vCPUs (AMD EPYC).", "Together these used 16 vCPU-minutes."]}}